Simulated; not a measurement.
{"material": "amorphous Ca₃₁Al₂₈Si₂₂Ge₁₉ oxide", "family": "silicate glasses and oxynitrides", "design": {"base": "Si", "second": "Ca", "second_percent": 31, "third": "Ge", "third_percent": 19, "fourth": "Al", "fourth_percent": 28, "nitrogen": 0}, "nominal_atomic_percent": {"Al": 10.98, "Ca": 12.16, "Ge": 7.45, "O": 60.78, "Si": 8.63}, "method": "The learned potential PET-MAD-S 1.6 cooled 6 melts of about 99 atoms (starting temperature 3500 to 4200 K) at 77 to 93 K/ps, with its pressure corrected to DFT's, to 45% of their starting temperature, and then to 300 K in a few ps. r²SCAN+rVV10 then relaxed each glass's atoms and volume at 0 K. Springs kept the hot anions from pairing. So fast a quench leaves more disorder than a real glass has, and the composition may really crystallise or unmix. VASP then calculated the cells in r²SCAN+rVV10 at one k-point, without spin. A cell counts as relaxed if no force is over 0.15 eV/Å. A learned potential proposes how the ions follow a strain or a field, and directions in which it slides are pinned. That can leave one cell's modulus a fifth too high. The moduli are Voigt's averages, an upper bound. Neighbours are counted within 1.32 times the cation's usual distance to its three nearest anions, and their means are over the cations. The mean bond length averages each kind of bond's median. The formation energy is from the elements' crystals and molecules, whose runs had their own cutoff and k-meshes, with no correction. The electrons' responses are plain r²SCAN's. The spectrum is of independent electrons on a finer mesh, with the empty bands raised by HSE06's shift. Tauc's line is fitted where α is 30,000 to 200,000 per cm, and no gap is given where it ends well below the cells' lowest transitions. The index is at 633 nm, from ε∞ in a finite field, with that spectrum's dispersion.", "check_against_measurements": {"summary": "Against measurements on dense films and bulk glasses of oxides and oxynitrides, this method's mean error, and its root-mean-square error in a change, were: density 1% low and 5% (45 cases); Young's modulus 18% low and 21% (29 cases); index 1% high and 3% (34 cases); dielectric constant κ 3% low and 37% (76 cases); Tauc gap 13% low and 23% (31 cases, and 1 with no value). Over amorphous materials of all sorts, they were 1% high and 2% for 50 bond lengths, and 1% high and 13% for 53 coordination numbers. No formation energy or thermal conductivity was compared.", "properties": {"density": {"bar": "met", "least_change_taken_as_resolved": "12%"}, "Young's modulus": {"bar": "missed, with an error in a change of 21% (23% among films), against a bar of 11% and 64% for predicting no change", "least_change_taken_as_resolved": "26%"}, "refractive index": {"bar": "missed, with an error in a change of 4.1% among films, against a bar of 3.5% and 19% for predicting no change", "least_change_taken_as_resolved": "7%"}, "dielectric constant κ": {"bar": "missed, with an error in a change of 37% (45% among films), against a bar of 15% and 90% for predicting no change", "least_change_taken_as_resolved": "45%"}, "Tauc gap": {"bar": "missed, with an error in a change of 23%, against a bar of 9% and 39% for predicting no change", "least_change_taken_as_resolved": "26%"}, "mean bond length": {"bar": "missed, with an error in a change of 2.7% among films, against a bar of 2% and 22% for predicting no change", "least_change_taken_as_resolved": "4%"}, "mean coordination number": {"bar": "missed, with an error in a change of 13% (15% among films), against a bar of 10% and 69% for predicting no change", "least_change_taken_as_resolved": "17%"}}}, "density_g_per_cm3": {"mean": 3.127, "standard_error": 0.047, "cells": 6}, "youngs_modulus_gpa": {"mean": 74.16, "standard_error": 3.788, "cells": 6}, "refractive_index": {"mean": 1.653, "standard_error": 0.012, "cells": 4}, "static_dielectric_constant": {"mean": 8.078, "standard_error": 0.405, "cells": 4}, "tauc_gap_ev": {"mean": 5.185, "standard_error": 0.089, "cells": 4}, "mean_coordination": {"mean": 4.738, "standard_error": 0.063, "cells": 6}, "mean_bond_length_angstrom": {"mean": 1.992, "standard_error": 0.004, "cells": 6}, "formation_energy_ev_per_atom": {"mean": -2.914, "standard_error": 0.007, "cells": 6}, "reuss_lower_bound_on_youngs_modulus_gpa": 62.569, "neighbours": {"Al": {"O": {"number": 4.227, "median_distance_angstrom": 1.773}}, "Ca": {"O": {"number": 6.097, "median_distance_angstrom": 2.392}}, "Ge": {"O": {"number": 4.136, "median_distance_angstrom": 1.764}}, "O": {"Al": {"number": 0.773, "median_distance_angstrom": 1.773}, "Ca": {"number": 1.216, "median_distance_angstrom": 2.392}, "Ge": {"number": 0.504, "median_distance_angstrom": 1.764}, "Si": {"number": 0.565, "median_distance_angstrom": 1.632}}, "Si": {"O": {"number": 4.0, "median_distance_angstrom": 1.632}}}, "spectrum": {"note": "Near and below the gap it includes the defect states that so fast a quench leaves.", "photon_energy_ev": [4.2, 4.7, 5.2, 5.7, 6.2, 6.7, 7.2, 7.7, 8.2], "epsilon_2": [0.001, 0.002, 0.029, 0.096, 0.206, 0.416, 0.648, 0.879, 1.149]}, "notes_on_the_results": {"remarks": ["HSE06's highest filled and lowest empty levels at Γ, which may be a defect's, lie 4.16, 4.91, 5.01, 4.72 eV apart in the cells. It puts the six levels on each side of the gap 1.23 eV further apart, on average, than r²SCAN does.", "Tauc's line is fitted to the cells' mean r²SCAN spectrum of independent electrons, raised by that much, where α is 30,000 to 200,000 cm⁻¹. α first reaches 10,000 cm⁻¹ at 5.60 eV and 100,000 cm⁻¹ at 7.00 eV.", "The cells' own indices are 1.625, 1.644, 1.666, 1.678, and those cells' mean density is 3.113 g/cm³."]}, "run_times": ["melt and quench on the learned potential PET-MAD-S 1.6 (with VASP's single points, to correct its pressure), 6 runs (97 to 102 atoms): 6,548 to 8,408 s each on 4 vCPUs (AMD EPYC).", "r²SCAN+rVV10 relaxation in VASP, 6 runs (97 to 102 atoms): 420 to 1,210 s each on 16 vCPUs (AMD EPYC, Intel Xeon).", "r²SCAN response to a field in VASP, 4 runs (97 to 102 atoms): 1,508 to 2,286 s each on 16 vCPUs (AMD EPYC).", "r²SCAN+rVV10 force constants in VASP, 4 runs (97 to 102 atoms): 1,281 to 1,905 s each on 16 vCPUs (AMD EPYC).", "r²SCAN+rVV10 elastic constants in VASP, 6 runs (97 to 102 atoms): 1,505 to 2,131 s each on 16 vCPUs (AMD EPYC, Intel Xeon).", "HSE06 levels in VASP, 4 runs (97 to 102 atoms): 187 to 340 s each on 16 vCPUs (AMD EPYC).", "r²SCAN optical spectrum in VASP, 4 runs (97 to 102 atoms): 648 to 772 s each on 16 vCPUs (AMD EPYC, Intel Xeon)."]}